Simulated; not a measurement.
{"formula": "Cs3UF7", "space_group": "Cm", "property": "magnetic ordering temperature, exchange couplings and magnons", "method": {"name": "r²SCAN+U (U = 1 eV on uranium) fit to collinear orders' energies, with a classical Monte Carlo", "program": "The DFT code and UppASD 6.0.2", "known_error": "Our tests had too few crystals with such spins to give its error."}, "notes": ["These values belong to the calculated collinear order, which may well not be the real one, and another order would have others.", "The couplings are from the energies of collinear orders, with the relaxed crystal held. 10 runs were made, in cells of up to 22 atoms. The k-meshes have 18 to 27 points.", "The remaining notes are on the crystal's structure and ground state.", "The ground state's moments on uranium are the spins alone, without the orbital moments that spin–orbit coupling brings. The real moments on uranium, and their order, may be quite different, or they may vanish.", "In our tests on UO₂, CeO₂ and CeF₃, the gap in r²SCAN+U was about 1 to 3 eV too narrow (against the measured gaps in Chen and Kaltsoyannis, J. Phys. Chem. C 126, 11426, 2022; Lukens et al., Chemical Science, 2023; and Itoh et al., Journal of Luminescence, 2009).", "With spin–orbit coupling a gap in r²SCAN+U is usually too narrow, so it needn't be nearer the real one than the gap without.", "r²SCAN+U can choose the wrong magnetic order, or give one to a crystal that really has none."], "caution": "The crystal's structure or ground state is in some doubt; see the notes after the results.", "structure": {"cell": {"a": 9.85, "b": 9.151, "c": 7.52, "beta": 129.13}, "sites": [["Cs", "2a", 0, 0, 0], ["Cs", "4b", 0.015, 0.2654, 0.5725], ["U", "2a", 0.5519, 0, 0.1186], ["F", "2a", 0.3799, 0, 0.2128], ["F", "2a", 0.7049, 0, 0.9965], ["F", "2a", 0.8253, 0, 0.4851], ["F", "4b", 0.1168, 0.2718, 0.2638], ["F", "4b", 0.3777, 0.1545, 0.8235]], "relaxed_in": "r²SCAN+U (U = 1 eV on uranium)", "starting_structure": "a calculated one from the Alexandria database"}, "values": {"curie_temperature_K": null}, "ground_state": {"method": "r²SCAN+U", "program": "dft", "energy_above_hull_meV_per_atom": 14, "magnetic_order": "ferromagnetic", "kind_of_order_is_decided_in_this_method": false}, "notes_on_the_results": {"notes": ["Because of the f moments of U, none of the figures below is given as a value.", "They are fitted to E = −Σ J e·e over pairs of unit vectors, so a positive J favours parallel spins. There are 5 couplings, out to 9.2 Å, which take in those of longer bonds. They have as many terms as there are energies, so nothing tests the fit. The spins are U 2.0 μB, by the orders' net moments. Spin–orbit coupling is left out, and the functional describes the f moments of U badly, so what follows may be far from the truth.", "No coupling reaches 0.01 meV, so its spins are as good as free, and there are no values.", "The remaining notes are on the crystal's structure and ground state.", "The magnetic order is undecided, since the lowest states are too close to rank with confidence."]}, "run_times": {"this_property": ["r²SCAN+U single point, 4 runs (22 atoms, 18 k-points, spin-polarised): 83 s to 3.5 min each on 4 vCPUs (Intel Xeon), summing to 8.4 min.", "r²SCAN+U single point, 6 runs (22 atoms, spin-polarised): from 19 s (3×3×3 k-mesh) to 80 s (24 k-points) on 16 vCPUs, summing to 5.0 min.", "Together these used 1.9 vCPU-hours."]}}